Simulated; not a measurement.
{"title": "HF breaking the last Si–O back bond of (*O)SiF₃, with NH₃ as the proton's relay, on α-cristobalite SiO₂(101) with 4.9 single silanols per nm²", "sort": "cleavage of the last back bond", "process": "chemical etching, by neutral molecules or atoms in a vacuum, with no ions, light or solvent", "equation": "(*O)SiF₃ + HF(g) + NH₃(g) → *OH + NH₃(g) + SiF₄(g)", "notation": "A star marks an atom that is bound to the rest of the solid, a dot a dangling bond, and (g) one molecule or atom in the gas.", "surface": "α-cristobalite SiO₂(101) with 4.9 single silanols per nm². In place of one OH, a further Si atom with F, F and F was bound to the surface through O.", "molecules": ["HF, hydrogen fluoride", "NH₃, ammonia"], "series": [{"series": "A molecule breaks one of a surface atom's bonds (the etchant: HF; the surface: α-cristobalite SiO₂(101) with 4.9 single silanols per nm²; the site: 1; the bond: to *O (a back bond); the atom's end groups: F₃; the atom's bonds to the solid: 1; the added atom: Si through O)", "what_changes": "the proton's relay", "here": "NH₃"}, {"series": "A molecule breaks one of a surface atom's bonds (the etchant: HF; the proton's relay: NH₃; the surface: α-cristobalite SiO₂(101) with 4.9 single silanols per nm²; the site: 1; the bond: to *O (a back bond); the atom's bonds to the solid: 1; the added atom: Si through O)", "what_changes": "the atom's end groups", "here": "F₃"}], "method": {"slab": "The slab was cut from the bulk crystal, with two sheets of tetrahedra. Its lowest layers are held at the bulk's places, and their cut bonds are capped with H. Its top was annealed with the learned potential PET-MAD-S 1.6, and r²SCAN+rVV10 then chose among several forms. For this record DFT relaxed all but the 40 held atoms of the slab's 115 (Si₃₃H₁₅O₆₄F₃), in a periodic cell of 12.86 by 12.86 Å at 99° (1.63 nm²) that is 25 Å high. The cell's sides and the held atoms' places were set beforehand, with our DFT code, another plane-wave PAW code.", "dft": "Plane-wave PAW DFT in VASP 6.6.1, with a cutoff of 500 eV, the Γ point alone, Gaussian smearing of 0.01 eV and a dipole correction. Each gas is one molecule in a box, at the same cutoff. The PAW datasets are VASP's F_GW_new, H_GW, N_GW_new, O_GW_new and Si, whose projectors are applied in real space on slabs. Structures were converged on r²SCAN+rVV10's own forces, to 0.03 eV/Å unless a doubt says otherwise, by our optimiser, in which a learned potential only chooses the next point. Each energy is then a single point from a fresh start, with its total moment held at a whole number. Where a closed shell on a slab had orbitals that polarise easily, or a narrow gap, a start with opposed moments was tried too, and a triplet if that won, if the gap was narrow or, in r²SCAN+rVV10, if one atom had filled and empty levels close together. A molecule with a small gap was tried at other total moments. Other methods began from r²SCAN+rVV10's moments, and on a slab kept an open shell's total. The lowest state is given, and that search can miss a lower one. The values in HSE06-D3(BJ), rev-vdW-DF2 and RPBE are such single points on r²SCAN+rVV10's structures, and not those methods' own minima or saddles. RPBE has no dispersion term, so can put a state that dispersion binds, as it does a large adsorbed molecule, far too high. Short launches in RPBE start each run, seed its spins, and print the charges of r²SCAN+rVV10's orbitals, which they then hold still. Their energies and forces, of which VASP can warn, aren't used. HSE06's exact exchange is on VASP's coarser grid (PRECFOCK = Fast), which by an estimate puts about 1% of such cases off by 0.02 to 0.05 eV, or over 10% of a small value.", "search": "Paths were searched with the potential PET-MAD (PET-MAD-S 1.6, learned from r²SCAN without spin), with D3(BJ) added. From 1 choice of reacting atoms it relaxed 179 poses with the bonds half made, tried to climb from 32 of them to saddles, and drove the bonds from 16 other starts, and found 11 paths, repeats included. 3 of the lowest paths were then tried in DFT. The record gives one that runs downhill from the gas if there is one, and otherwise the lowest, preferring those without side reactions. Each saddle has a negative curvature in DFT, and was followed down on both sides. A lower path, or another reaction altogether, may exist. Any barrier between the gas and the path's start wasn't searched for in DFT. Beside those counts, a second search from 40 new starts, with another learned potential, offered DFT two further paths. The path that is given came from it. The lowest product was also sought by a second search, from new starts. Adsorbed forms were then sought again, by 234 relaxations on PET-MAD, this time also keeping those in which a proton passes to a base. DFT relaxed 4 of the new forms, which gave the adsorbed complex.", "clusters": "A value “on a cluster” is the slab's in HSE06-D3(BJ), plus the named method's less HSE06-D3(BJ)'s on H7F4NOSi2, which is cut from each structure around the reacting atoms, with H on its 3 cut bonds. A gas is its own cluster. Those runs are PySCF's, all-electron and scalar-relativistic (X2C), with density fitting and no counterpoise correction. The functionals are in x2c-TZVPPall with added diffuse functions, and the VV10 and rVV10 terms are evaluated on densities that were converged without them. CCSD(T) is on restricted Hartree–Fock orbitals in x2c-TZVPPall, with a frozen core, and without the empty natural orbitals that MP2 and HSE06 hardly fill. MP2 adds those orbitals and the step to x2c-QZVPPall with diffuse functions, without extrapolating. Whatever the cluster leaves out, such as most of a molecule's binding by dispersion, stays the hybrid's. In six steps of deposition, ωB97M-V's values on a cluster lay a mean 0.07 eV (6%) from its values on the whole slab in our DFT code, mostly binding more, and 0.19 eV (25%) for one adsorption.", "zero_point_terms": "They are harmonic, from the vibrations of 12 atoms at and around the reacting bonds, with all the others held. DFT's are from central differences of 0.03 Å, which soften the turning of an X–H, so that a free H₂'s or HF's reads up to about 200i cm⁻¹. "}, "known_errors": ["Where 17 saddles from the same search were set against experiments, mostly for small molecules on silicon and metals, r²SCAN+rVV10's energy from the gas was off by 0.38 eV on average (70% of their mean size), and too low in 16. Against seven measured activation energies of eliminations from silanes, halodisilanes and germanes in the gas, r²SCAN+rVV10 with zero-point terms was off by 0.18 eV on average (8%), and missed our mark on the changes between like reactions (0.28 eV off, or about 100% of their mean size). On those molecules ωB97M-V (7%) and CCSD(T) (5%) met our marks. The highest step of one atom's removal didn't predict the measured activation energies of eight whole etches of Si and SiO₂, and missed our mark. Three of those, all by halogens or their atoms, had a stage for which no path to a stable product was found, and the other five were off by 0.8 eV on average (about 80%). These checks, and any counts of repeated searches, are from calculations in our DFT code, another code. The quickest 26 of 28 steps that were searched afresh in both codes had the same sort of outcome, though in one a search found only a part of the path. Their r²SCAN+rVV10 barriers and other energies differed by a mean 0.018 eV (under 2%), and by at most 0.05 eV but for two reaction energies (0.13 and 0.28 eV), whose searches probably found different products. The other 2 weren't compared.", "In a random 44 steps with a whole barrier, a harder search from another seed moved that by a mean 0.04 eV (3%), and lowered no highest saddle by over 0.05 eV, but in two it found only a barrier 0.3 or 0.5 eV (5 or 48%) higher. Of eight with a partial or stray path, it lowered one by 1.05 eV (75% of those barriers' mean). Of 11 with no barrier, it gave a saddle in one. ", "Energies are electronic ones, extrapolated to no smearing, with no zero-point, thermal or entropy terms and no spin–orbit coupling. They hold for this slab and coverage, and the slab's size wasn't varied for this case.", "A lower adsorbed form may still lie nearby. "], "doubts": ["Some of these results are doubtful; see the notes after them."], "reacting_bonds": {"mechanism_searched": "The reacting Si atom gains F, and the O atom from which it parts gains H. The proton goes by way of NH₃, which takes it and gives up one of its own.", "site_and_mechanism": "by a relay", "bonds_to_form": ["Si112–F116", "N118–H117", "O111–H119"], "bonds_to_break": ["F116–H117", "N118–H119", "Si112–O111"]}, "outcome": "Two saddles were found on the path. The step's largest rise is from the adsorbed complex to the products apart.", "values": [{"quantity": "barrier, for a later part of the step", "definition": "The energy of saddle 2 less that of the adsorbed complex. It's the path's largest rise from a minimum to a later saddle. The path itself starts 0.33 eV above the latter, and no barrier between those two was calculated. Each method takes its own largest such value, among the sound states that it calculated, so in RPBE it's from the adsorbed complex to saddle 1.", "eV": {"r²SCAN+rVV10": 0.72, "CCSD(T) on a cluster": 0.72, "HSE06-D3(BJ)": 0.75, "rev-vdW-DF2": 0.74, "RPBE": 0.55, "ωB97M-V on a cluster": 0.76}, "agreement": "The slab's 3 methods with dispersion span 0.03 eV, or 4% of r²SCAN+rVV10's value.", "zero_point_term_to_add_eV": {"r²SCAN+rVV10": -0.09}}, {"quantity": "saddle's energy from the gas, for a later part of the step", "definition": "The energy of saddle 2 less that of the reactants apart. It's negative where the saddle lies below the gas's level. Each method takes its own largest such value, among the sound states that it calculated, so in RPBE it's from the reactants apart to saddle 1.", "eV": {"r²SCAN+rVV10": -1.16, "CCSD(T) on a cluster": -0.91, "HSE06-D3(BJ)": -1.0, "rev-vdW-DF2": -1.03, "RPBE": -0.42, "ωB97M-V on a cluster": -0.98}, "agreement": "The slab's 3 methods with dispersion agree on the sign, and span 0.16 eV, or 14% of r²SCAN+rVV10's value. RPBE, without dispersion, has the same sign as r²SCAN+rVV10.", "zero_point_term_to_add_eV": {"r²SCAN+rVV10": 0.17}}, {"quantity": "reverse barrier, for a part of the step", "definition": "The energy of saddle 1 less that of intermediate 1. It's the largest such rise on the way back from the path's end.", "eV": {"r²SCAN+rVV10": 0.42, "CCSD(T) on a cluster": 0.47, "HSE06-D3(BJ)": 0.45, "rev-vdW-DF2": 0.41, "RPBE": 0.36, "ωB97M-V on a cluster": 0.45}, "agreement": "The slab's 3 methods with dispersion span 0.04 eV, or 10% of r²SCAN+rVV10's value.", "zero_point_term_to_add_eV": {"r²SCAN+rVV10": -0.04}}, {"quantity": "largest rise", "definition": "Each method's own largest rise from one state to a later one, between the reactants and the products, among the states that it calculated. In r²SCAN+rVV10 it's from the adsorbed complex to the products apart.", "eV": {"r²SCAN+rVV10": 1.93, "CCSD(T) on a cluster": 1.73, "HSE06-D3(BJ)": 1.87, "rev-vdW-DF2": 1.81, "RPBE": 0.7, "ωB97M-V on a cluster": 1.84}, "agreement": "The slab's 3 methods with dispersion span 0.12 eV, or 6% of r²SCAN+rVV10's value.", "zero_point_term_to_add_eV": {"r²SCAN+rVV10": -0.21}}, {"quantity": "adsorption energy", "definition": "The energy of the adsorbed complex less that of the reactants apart. It's negative where the gas binds, and includes a proton's move to a base. Only places near the reacting sites were searched.", "eV": {"r²SCAN+rVV10": -1.87, "CCSD(T) on a cluster": -1.63, "HSE06-D3(BJ)": -1.75, "rev-vdW-DF2": -1.78, "RPBE": -0.96, "ωB97M-V on a cluster": -1.74}, "agreement": "The slab's 3 methods with dispersion agree on the sign, and span 0.12 eV, or 6% of r²SCAN+rVV10's value. RPBE, without dispersion, has the same sign as r²SCAN+rVV10.", "zero_point_term_to_add_eV": {"r²SCAN+rVV10": 0.27}}, {"quantity": "reaction energy", "definition": "The energy of the products apart less that of the reactants apart. It's negative where the step releases energy. The surface after was relaxed from this path's end, and may not be in its lowest form.", "eV": {"r²SCAN+rVV10": 0.05, "CCSD(T) on a cluster": 0.1, "HSE06-D3(BJ)": 0.12, "rev-vdW-DF2": 0.03, "RPBE": -0.26, "ωB97M-V on a cluster": 0.1}, "agreement": "The slab's 3 methods with dispersion agree on the sign, and span 0.09 eV. RPBE, without dispersion, has the opposite sign to r²SCAN+rVV10.", "zero_point_term_to_add_eV": {"r²SCAN+rVV10": 0.06}}, {"quantity": "reaction energy to the lowest product found", "definition": "The same equation's energy, to the lowest product of a separate search over sites and conformers, which a learned potential proposed and DFT relaxed. No path to that product was calculated. This case's series take this value. Its route or site: by a relay. In it O111 is bonded to H119 and Si81; H119 is bonded to O111.", "eV": {"r²SCAN+rVV10": -0.03, "HSE06-D3(BJ)": 0.05, "rev-vdW-DF2": -0.07, "RPBE": -0.26}, "agreement": "The slab's 3 methods with dispersion disagree on the sign, and span 0.12 eV."}, {"quantity": "reaction energy before anything leaves", "definition": "The energy of the path's end less that of the reactants apart.", "eV": {"r²SCAN+rVV10": -1.16, "CCSD(T) on a cluster": -0.92, "HSE06-D3(BJ)": -1.01, "rev-vdW-DF2": -1.04, "RPBE": -0.52, "ωB97M-V on a cluster": -0.99}, "agreement": "The slab's 3 methods with dispersion agree on the sign, and span 0.15 eV, or 13% of r²SCAN+rVV10's value. RPBE, without dispersion, has the same sign as r²SCAN+rVV10.", "zero_point_term_to_add_eV": {"r²SCAN+rVV10": 0.18}}, {"quantity": "desorption energy of what leaves", "definition": "The energy of the products apart less that of the path's end. It includes the surface's relaxation afterwards, and no barrier to it was searched for.", "eV": {"r²SCAN+rVV10": 1.21, "CCSD(T) on a cluster": 1.02, "HSE06-D3(BJ)": 1.12, "rev-vdW-DF2": 1.07, "RPBE": 0.25, "ωB97M-V on a cluster": 1.09}, "agreement": "The slab's 3 methods with dispersion agree on the sign, and span 0.14 eV, or 12% of r²SCAN+rVV10's value. RPBE, without dispersion, has the same sign as r²SCAN+rVV10.", "zero_point_term_to_add_eV": {"r²SCAN+rVV10": -0.12}}], "rate_constants": {"about": "log₁₀ of rates in s⁻¹ over one saddle at one site, by harmonic transition-state theory. Each takes its method's energies, and r²SCAN+rVV10's quantum vibrations of the atoms that the zero-point terms cover, with those under 50 cm⁻¹ raised to that. The spread is that of the methods with dispersion. It isn't the whole error, since tunnelling, other paths, anharmonic motion and the other atoms' entropy are left out. None is given where a barrier is too low for the theory, or from a molecule that the method binds by under 3kT. They haven't been checked against measurements, and aren't rates of growth or etching.", "tables": [{"of": "From the adsorbed complex over saddle 2. That saddle is only a later part's, and an earlier one may lie higher. The products lie above this saddle, so the whole step can be far slower. In RPBE another of the path's rises is larger, so there the step can be slower than this.", "rates": [{"celsius": 25, "log10_per_second": {"r²SCAN+rVV10": 2.8, "CCSD(T) on a cluster": 2.8, "HSE06-D3(BJ)": 2.2, "rev-vdW-DF2": 2.4, "RPBE": 6.9, "ωB97M-V on a cluster": 2.1}, "spread_in_decades": 0.7}, {"celsius": 250, "log10_per_second": {"r²SCAN+rVV10": 7.5, "CCSD(T) on a cluster": 7.5, "HSE06-D3(BJ)": 7.2, "rev-vdW-DF2": 7.3, "RPBE": 9.9, "ωB97M-V on a cluster": 7.2}, "spread_in_decades": 0.3}, {"celsius": 600, "log10_per_second": {"r²SCAN+rVV10": 10.1, "CCSD(T) on a cluster": 10.1, "HSE06-D3(BJ)": 9.9, "rev-vdW-DF2": 10.0, "RPBE": 11.5, "ωB97M-V on a cluster": 9.9}, "spread_in_decades": 0.2}]}, {"of": "Backwards from intermediate 1 over saddle 1. The molecule can desorb instead, so this doesn't rank gases by how readily they react. That saddle is only a later part's, and an earlier one may lie higher.", "rates": [{"celsius": 25, "log10_per_second": {"r²SCAN+rVV10": 6.1, "CCSD(T) on a cluster": 5.3, "HSE06-D3(BJ)": 5.6, "rev-vdW-DF2": 6.3, "RPBE": 7.2, "ωB97M-V on a cluster": 5.6}, "spread_in_decades": 1.0}, {"celsius": 250, "log10_per_second": {"r²SCAN+rVV10": 9.0, "CCSD(T) on a cluster": 8.5, "HSE06-D3(BJ)": 8.7, "rev-vdW-DF2": 9.1, "RPBE": 9.6, "ωB97M-V on a cluster": 8.7}, "spread_in_decades": 0.6}, {"celsius": 600, "log10_per_second": {"r²SCAN+rVV10": 10.5, "CCSD(T) on a cluster": 10.3, "HSE06-D3(BJ)": 10.4, "rev-vdW-DF2": 10.6, "RPBE": 10.9, "ωB97M-V on a cluster": 10.4}, "spread_in_decades": 0.3}]}]}, "notes": ["In the adsorbed complex a proton is already shared or has passed to a base, and no other bond has changed. That is the lowest state found before the highest saddle.", "Where two minima follow each other on the path, the saddle between them wasn't located. They can differ in conformation or in bonding."], "states": {"about": "All of these are r²SCAN+rVV10's, unless a key names another method. An atom's number is its place in the cell, and a bonded neighbour is any atom within about 1.3 times the sum of the covalent radii, which at a saddle can be a mere contact. Energies count from the surface before the step, with any arriving gas far away. An imaginary wavenumber is from DFT's curvature along a direction that the optimiser's model gave, so its size is roughly a lower limit. Stiff vibrations are the harmonic ones above 1300 cm⁻¹, of the atoms around the reacting bonds alone. A slab's gap and edges are those of the whole thin slab at its k-points, surface states and underside included, so they aren't the material's own. Where a molecule has no bound empty level, its LUMO is a state of its box. The dipole is the whole cell's, and is positive where its positive end is on top. Bader's charges are from VASP's smooth valence density, in basins that critic2 found, and in tests lay up to 0.23 e from those of our DFT code (about 6% of Si's, and 10% of H's). ", "in_order": [{"state": "the surface before the step", "is": "a minimum", "lengths_Å": {"Si112–O111": 1.59}, "bonded_neighbours_Å": {"O111": "Si112 1.59, Si81 1.63", "Si112": "F113 1.56, F115 1.57, F114 1.58, O111 1.59"}, "bader_charges_e": {"O111": -1.62, "Si112": 3.28}, "gap_eV": {"r²SCAN+rVV10": 6.68, "HSE06-D3(BJ)": 7.75}, "band_edges_from_the_vacuum_eV": {"r²SCAN+rVV10": {"highest_filled": -8.28, "lowest_empty": -1.6}, "HSE06-D3(BJ)": {"highest_filled": -9.2, "lowest_empty": -1.45}}, "dipole_e_Å": -0.12, "angles_deg": {"Si112–O111–Si81": 144}}, {"state": "the first arriving gas", "is": "a molecule of HF", "lengths_Å": {"F116–H117": 0.92}, "stiff_vibrations_per_cm": [4055], "bonded_neighbours_Å": {"F116": "H117 0.92", "H117": "F116 0.92"}, "bader_charges_e": {"F116": -0.77, "H117": 0.77}, "homo_lumo_gap_eV": {"r²SCAN+rVV10": 9.72, "HSE06-D3(BJ)": 10.73}}, {"state": "the second arriving gas", "is": "a molecule of NH₃", "lengths_Å": {"N118–H119": 1.01}, "stiff_vibrations_per_cm": [1663, 1665, 3449, 3570, 3574], "bonded_neighbours_Å": {"N118": "H120 1.01, H119 1.01, H121 1.01", "H119": "N118 1.01"}, "bader_charges_e": {"N118": -1.23, "H119": 0.41}, "homo_lumo_gap_eV": {"r²SCAN+rVV10": 6.21, "HSE06-D3(BJ)": 6.75}}, {"state": "the adsorbed complex", "is": "a minimum off the path, the lowest that was found before the step's heavy atoms react, which may lie at another site", "energy_eV": -1.87, "lengths_Å": {"N118–H117": 1.05, "F116–H117": 2.58, "N118–H119": 1.03, "F116–H109": 1.44, "F116–H103": 1.45}, "bonded_neighbours_Å": {"H103": "O99 1.03", "H109": "O106 1.03", "F116": "none", "H117": "N118 1.05", "N118": "H121 1.01, H119 1.03, H120 1.04, H117 1.05", "H119": "N118 1.03"}, "bader_charges_e": {"H103": 0.71, "H109": 0.72, "F116": -0.8, "H117": 0.58, "N118": -1.36, "H119": 0.55, "sum over the atoms from the gas": 0.05}, "gap_eV": {"r²SCAN+rVV10": 6.23, "HSE06-D3(BJ)": 7.2}, "dipole_e_Å": 0.31}, {"state": "the path's start", "is": "a minimum", "energy_eV": -1.54, "lengths_Å": {"Si112–F116": 3.29, "N118–H117": 1.21, "O111–H119": 2.74, "F116–H117": 1.22, "N118–H119": 1.02, "Si112–O111": 1.58}, "stiff_vibrations_per_cm": [1390, 1494, 1533, 1676, 1686, 3404, 3501, 3548], "bonded_neighbours_Å": {"O111": "Si112 1.58, Si81 1.62", "Si112": "F115 1.57, F113 1.57, F114 1.58, O111 1.58", "F116": "H117 1.22", "H117": "N118 1.21, F116 1.22", "N118": "H120 1.02, H121 1.02, H119 1.02, H117 1.21", "H119": "N118 1.02"}, "bader_charges_e": {"O111": -1.62, "Si112": 3.28, "F116": -0.79, "H117": 0.64, "N118": -1.27, "H119": 0.5, "sum over the atoms from the gas": 0.04}, "gap_eV": {"r²SCAN+rVV10": 6.31, "HSE06-D3(BJ)": 7.34}, "dipole_e_Å": 0.06}, {"state": "saddle 1", "is": "a saddle", "energy_eV": -1.43, "lengths_Å": {"Si112–F116": 2.29, "N118–H117": 1.1, "O111–H119": 2.79, "F116–H117": 1.44, "N118–H119": 1.03, "Si112–O111": 1.6}, "angles_deg": {"H117–F116–Si112": 95, "O111–Si112–F116": 79, "F116–H117–N118": 177, "H119–N118–H117": 109, "N118–H119–O111": 100, "Si112–O111–H119": 107}, "bonded_neighbours_Å": {"O111": "Si112 1.60, Si81 1.60", "Si112": "F115 1.57, F113 1.58, F114 1.60, F116 2.29, O111 1.60", "F116": "Si112 2.29", "H117": "N118 1.10", "N118": "H120 1.02, H121 1.02, H119 1.03, H117 1.10", "H119": "N118 1.03"}, "bader_charges_e": {"O111": -1.63, "Si112": 3.29, "F116": -0.81, "H117": 0.62, "N118": -1.32, "H119": 0.53}, "gap_eV": {"r²SCAN+rVV10": 6.3, "HSE06-D3(BJ)": 7.33}, "dipole_e_Å": -0.11}, {"state": "intermediate 1", "is": "a minimum", "energy_eV": -1.86, "lengths_Å": {"Si112–F116": 1.72, "N118–H117": 1.06, "O111–H119": 2.68, "F116–H117": 1.6, "N118–H119": 1.03, "Si112–O111": 1.64}, "bonded_neighbours_Å": {"O111": "Si81 1.59, Si112 1.64", "Si112": "F113 1.60, F115 1.62, F114 1.68, F116 1.72, O111 1.64", "F116": "Si112 1.72", "H117": "N118 1.06", "N118": "H120 1.02, H121 1.02, H119 1.03, H117 1.06", "H119": "N118 1.03"}, "bader_charges_e": {"O111": -1.63, "Si112": 3.31, "F116": -0.85, "H117": 0.61, "N118": -1.3, "H119": 0.53}, "gap_eV": {"r²SCAN+rVV10": 6.49, "HSE06-D3(BJ)": 7.53}, "dipole_e_Å": -0.26}, {"state": "intermediate 2", "is": "a minimum", "energy_eV": -1.85, "lengths_Å": {"Si112–F116": 1.68, "N118–H117": 1.04, "O111–H119": 1.79, "F116–H117": 3.77, "N118–H119": 1.05, "Si112–O111": 1.74}}, {"state": "saddle 2", "is": "a saddle", "energy_eV": -1.16, "lengths_Å": {"Si112–F116": 1.57, "N118–H117": 1.02, "O111–H119": 1.06, "F116–H117": 4.64, "N118–H119": 1.55, "Si112–O111": 2.56}, "angles_deg": {"H117–F116–Si112": 81, "O111–Si112–F116": 76, "F116–H117–N118": 66, "H119–N118–H117": 115, "N118–H119–O111": 176, "Si112–O111–H119": 103}, "stiff_vibrations_per_cm": [1410, 1654, 1672, 2192, 3417, 3520, 3563], "bonded_neighbours_Å": {"O111": "H119 1.06, Si81 1.62", "Si112": "F113 1.56, F114 1.57, F116 1.57, F115 1.57", "F116": "Si112 1.57", "H117": "N118 1.02", "N118": "H120 1.01, H121 1.02, H117 1.02", "H119": "O111 1.06"}, "bader_charges_e": {"O111": -1.52, "Si112": 3.29, "F116": -0.83, "H117": 0.48, "N118": -1.3, "H119": 0.66}, "gap_eV": {"r²SCAN+rVV10": 6.37, "HSE06-D3(BJ)": 7.31}, "dipole_e_Å": 0.08}, {"state": "the path's end", "is": "a minimum", "energy_eV": -1.16, "lengths_Å": {"Si112–F116": 1.57, "N118–H117": 1.02, "O111–H119": 1.05, "F116–H117": 4.64, "N118–H119": 1.56, "Si112–O111": 2.65}, "stiff_vibrations_per_cm": [1390, 1654, 1673, 2265, 3418, 3522, 3565], "bonded_neighbours_Å": {"O111": "H119 1.05, Si81 1.62", "Si112": "F113 1.56, F114 1.57, F116 1.57, F115 1.57", "F116": "Si112 1.57", "H117": "N118 1.02", "N118": "H120 1.01, H121 1.02, H117 1.02", "H119": "O111 1.05"}, "bader_charges_e": {"O111": -1.51, "Si112": 3.29, "F116": -0.83, "H117": 0.48, "N118": -1.29, "H119": 0.66}, "gap_eV": {"r²SCAN+rVV10": 6.34, "HSE06-D3(BJ)": 7.27}, "dipole_e_Å": 0.13}, {"state": "the surface after the step", "is": "a minimum", "lengths_Å": {"O111–H119": 0.96}, "stiff_vibrations_per_cm": [3839], "bonded_neighbours_Å": {"O111": "H119 0.96, Si81 1.63", "H119": "O111 0.96"}, "bader_charges_e": {"O111": -1.46, "H119": 0.66}, "gap_eV": {"r²SCAN+rVV10": 6.57, "HSE06-D3(BJ)": 7.58}, "band_edges_from_the_vacuum_eV": {"r²SCAN+rVV10": {"highest_filled": -7.98, "lowest_empty": -1.41}, "HSE06-D3(BJ)": {"highest_filled": -8.91, "lowest_empty": -1.33}}, "dipole_e_Å": 0.1}, {"state": "the first leaving gas", "is": "a molecule of NH₃", "lengths_Å": {"N118–H117": 1.01}, "stiff_vibrations_per_cm": [1661, 1662, 3443, 3564, 3565], "bonded_neighbours_Å": {"H117": "N118 1.01", "N118": "H121 1.01, H120 1.01, H117 1.01"}, "bader_charges_e": {"H117": 0.39, "N118": -1.2}, "homo_lumo_gap_eV": {"r²SCAN+rVV10": 6.21, "HSE06-D3(BJ)": 6.76}}, {"state": "the second leaving gas", "is": "a molecule of SiF₄", "lengths_Å": {"Si112–F116": 1.56}, "bonded_neighbours_Å": {"Si112": "F115 1.56, F114 1.56, F113 1.56, F116 1.56", "F116": "Si112 1.56"}, "bader_charges_e": {"Si112": 3.3, "F116": -0.82}, "homo_lumo_gap_eV": {"r²SCAN+rVV10": 10.5, "HSE06-D3(BJ)": 11.51}}]}, "structures": {"about": "Positions in Å of the reacting groups and the atoms that hold them, with the vacuum along +z. The minima and saddles are r²SCAN+rVV10's. The slab is periodic in its plane, so two bonded atoms may be printed a cell apart.", "the path's start": "Si81 5.10 12.34 12.73; O111 4.89 11.71 14.21; Si112 4.15 11.78 15.61; F113 5.20 12.01 16.75; F114 3.14 13.00 15.66; F115 3.33 10.49 15.94; F116 6.51 9.51 15.29; H117 7.15 10.54 15.18; N118 7.85 11.52 15.09; H119 7.60 12.08 14.28; H120 7.76 12.10 15.93; H121 8.82 11.24 14.99", "saddle 1": "Si81 5.11 12.35 12.76; O111 4.95 11.73 14.23; Si112 4.61 11.23 15.71; F113 5.72 11.61 16.77; F114 3.42 12.21 16.15; F115 3.90 9.84 15.87; F116 6.31 9.80 15.15; H117 7.30 10.84 15.00; N118 8.02 11.67 14.90; H119 7.68 12.30 14.18; H120 8.08 12.16 15.79; H121 8.94 11.32 14.64", "saddle 2": "Si81 5.10 12.25 12.81; O111 5.00 11.56 14.27; Si112 3.57 12.03 16.34; F113 5.04 12.12 16.86; F114 3.17 13.19 15.35; F115 2.68 12.30 17.60; F116 3.14 10.59 15.89; H117 7.72 10.22 15.24; N118 7.39 11.18 15.25; H119 5.96 11.38 14.69; H120 7.47 11.54 16.20; H121 8.02 11.72 14.67", "the path's end": "Si81 5.10 12.24 12.81; O111 4.98 11.53 14.26; Si112 3.52 12.05 16.41; F113 5.01 12.13 16.90; F114 3.14 13.19 15.40; F115 2.65 12.34 17.68; F116 3.09 10.62 15.95; H117 7.65 10.11 15.26; N118 7.34 11.08 15.29; H119 5.92 11.33 14.69; H120 7.40 11.40 16.25; H121 8.00 11.62 14.75"}, "notes_on_the_results": {"doubts": ["At the path's start F116–H117 parted already. No saddle was located for that, and one may lie higher.", "Another proposed path, which might be lower, came to nothing in DFT. The path has a hump, at which no saddle was found.", "One of the potential's lowest adsorbed complexes reacted as DFT relaxed it, by this step or another, so there may be a way with no barrier."]}, "run_times": ["relaxations with the learned potential PET-MAD and D3(BJ) (115 atoms): 180 s on 8 vCPUs (Intel Xeon).", "search for the step's paths with the learned potential PET-MAD and D3(BJ) (121 atoms): 5,438 s on 16 vCPUs (AMD EPYC).", "starts for a second search with the learned potential PET-MAD and D3(BJ) (121 atoms): 459 s on 8 vCPUs (AMD EPYC).", "searches for saddles and their ends with a learned potential, and not DFT (121 atoms): 166 s on one shared H100.", "single points on a second search's paths with the learned potential PET-MAD and D3(BJ) (121 atoms): 587 s on 4 vCPUs (AMD EPYC).", "search for the lowest product with the learned potential PET-MAD and D3(BJ), 2 runs (117 to 121 atoms): 310 to 517 s each on 16 vCPUs (AMD EPYC, Intel Xeon).", "first guesses at the step's saddles with the learned potential PET-MAD and D3(BJ) (117 atoms): 483 s on 16 vCPUs (AMD EPYC).", "relaxations with a learned potential, and not DFT (112 atoms): 21 s on one shared H100.", "checks of the proposed structures with the learned potential PET-MAD and D3(BJ) (117 atoms): 45 s on 8 vCPUs (AMD EPYC).", "search for adsorbed complexes with the learned potential PET-MAD and D3(BJ), 2 runs (121 atoms): 1,002 to 1,153 s each on 16 vCPUs (AMD EPYC).", "single points of a molecule or a capped cluster in HSE06-D3(BJ), ωB97M-V, r²SCAN+rVV10, in a triple-zeta basis, in PySCF, 12 runs (2 to 15 atoms): 8 to 123 s each on 8 vCPUs (AMD EPYC, Intel Xeon).", "CCSD(T) of a molecule or a capped cluster in a triple-zeta basis, with MP2 in a quadruple-zeta one, in PySCF, 6 runs (2 to 9 atoms): 7 to 67 s each on 8 vCPUs (AMD EPYC, Intel Xeon).", "CCSD(T) of a molecule or a capped cluster in a triple-zeta basis, with MP2 in a quadruple-zeta one, in PySCF, 6 runs (15 atoms): 318 to 487 s each on 16 vCPUs (AMD EPYC)."]}